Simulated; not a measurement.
{"formula": "Sr2MnNbO6", "space_group": "C2/c", "property": "band gap and magnetic moments under pressure", "method": {"name": "r²SCAN+U (U = 1.7 eV on Mn), from cells of slightly less and more volume with the shape and atoms relaxed, at 0 K", "program": "dft", "known_error": "In our tests of r²SCAN on nine mostly stiff crystals without moments, the gap's dE/d ln V was on average 1.0 eV from the measured one and its dE/dP 7 meV per GPa, though a soft crystal's error per GPa can be many times that, and those tests say nothing of a magnet's slopes."}, "notes": ["The remaining notes are on the crystal's structure and ground state.", "In our tests on oxides, the gap in r²SCAN with a U missed measured ones by 0.5 eV on average, and was about as often too wide as too narrow.", "r²SCAN+U can choose the wrong magnetic order, or give one to a crystal that really has none."], "caution": "Some of these results are doubtful; see the notes after them.", "values": {"gap_slope_with_pressure_meV_per_GPa": null, "gap_slope_with_log_volume_eV": null, "least_direct_gap_slope_with_log_volume_eV": null, "log_moment_slope_with_log_volume": 0.25, "hydrostatic_bulk_modulus_GPa": 151}, "structure": {"cell": {"a": 9.637, "b": 5.678, "c": 9.622, "beta": 107.59}, "sites": [["Sr", "8f", 0.1249, 0.2506, 0.6253], ["Mn", "4c", 0.25, 0.25, 0], ["Nb", "4e", 0, 0.2602, 0.25], ["O", "8f", 0.1049, 0.0307, 0.3872], ["O", "8f", 0.1144, 0.4778, 0.8832], ["O", "8f", 0.1519, 0.2729, 0.1484]], "relaxed_in": "r²SCAN+U (U = 1.7 eV on Mn)", "starting_structure": "a calculated one from the Materials Project"}, "ground_state": {"method": "r²SCAN+U", "program": "dft", "energy_above_hull_meV_per_atom": 0, "band_gap_eV": 1.24, "magnetic_order": "antiferromagnetic"}, "notes_on_the_results": {"notes": ["With 2% less and more volume (steps of 0.02 in ln V), and the shape and atoms relaxed, in the same magnetic order, the pressure changes by +3.19 and −2.85 GPa, which is a bulk modulus of 151 GPa. Each 1% of volume changes a by 0.28%, b by 0.42% and c by 0.29%, and the angles too.", "The r²SCAN+U gap changes by −68 meV when squeezed and by +77 meV when stretched. Those make no single slope. The squeezed side alone gives a dE/d ln V of 3.42 eV and the stretched side 3.83, and neither counts as a result.", "The least direct gap changes by −68 meV when squeezed and by +77 meV when stretched. Those make no single slope. The squeezed side alone gives a dE/d ln V of 3.42 eV and the stretched side 3.83, and neither counts as a result.", "The integral of the spin density's size, which is 0.42 μB per atom, changes by −0.49% when squeezed and by +0.50% when stretched, so d ln m/d ln V is 0.25.", "Its elastic constants didn't settle whether the structure is mechanically stable, and these results are for it with its symmetry kept."]}, "run_times": {"this_property": ["r²SCAN+U relaxation in a fixed cell, 7 runs (40 atoms, 80 k-points, spin-polarised): from 2.5 min (6 steps) to 7.5 min (5 steps) on 16 vCPUs (Intel Xeon), summing to 31 min.", "r²SCAN+U single point with band energies, 3 runs (40 atoms, 80 k-points, bands at 36 k-points, spin-polarised): 91 s to 1.8 min each on 16 vCPUs (Intel Xeon), summing to 5.1 min.", "Together these used 9.7 vCPU-hours."]}}